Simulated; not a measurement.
{"series": "insertion in a surface bond, as the face changes (reaction: GaH(g) + H* → GaH₂*; crystal: InN; cover of the other sites: H)", "what_changes": "the face", "about": "These values are gathered from the members' own records, and the series may have further members that aren't given here. A pair of members is compared in the methods that have both. The methods disagree on it if two put it in opposite orders, each by more than any stated margin, and it's otherwise too close to tell if one is within that margin. Signs are counted likewise. A percentage is null where the mean size is within the margin. Agreement between methods doesn't show that they're right.", "quantities": [{"quantity": "the adsorption energy, in eV", "methods_and_checks": ["Plane-wave PAW DFT on slabs in the DFT code, with no zero-point terms. A learned potential proposed the structures, r²SCAN+rVV10 converged them, and any other method is a single point on those. This sort of step hasn't been checked against measurements. Where 17 of our saddles' energies from the gas were set against experiments, mostly for small molecules on silicon and metals, r²SCAN+rVV10 was off by 0.38 eV on average (70% of their mean size), and too low in 16. On the same structures the error was 0.30 eV (55%) in rev-vdW-DF2, 0.28 eV (51%) in RPBE. RPBE has no dispersion term, so can put a state that dispersion binds, as it does a large adsorbed molecule, far too high. The methods' agreement is therefore also counted without it."], "members": [{"member": "(000-1), at a surface N atom, with one top atom in four uncovered", "r²SCAN+rVV10": -1.72, "HSE06-D3(BJ)": -1.72, "rev-vdW-DF2": -1.41, "RPBE": -0.9}, {"member": "(0001), at a surface In atom, with one top atom in four uncovered", "note": "Its own record lists a doubt. ", "r²SCAN+rVV10": -2.64, "HSE06-D3(BJ)": -2.57, "rev-vdW-DF2": -2.17, "RPBE": -1.73}], "agreement": {"margin": 0.03, "all methods but RPBE": {"on_each_member's_sign": {"agree": 2, "disagree": 0}, "on_each_pair's_order": {"agree": 1, "disagree": 0}}, "all methods": {"on_each_member's_sign": {"agree": 2, "disagree": 0}, "on_each_pair's_order": {"agree": 1, "disagree": 0}}, "HSE06-D3(BJ) against r²SCAN+rVV10": {"on_each_member's_sign": {"agree": 2, "disagree": 0}, "on_each_pair's_order": {"agree": 1, "disagree": 0}, "mean_difference": 0.035, "mean_absolute_difference_as_percent_of_the_mean_size": 1.6, "mean_absolute_difference_in_changes_between_members_as_percent_of_their_mean_size": 7.6}, "rev-vdW-DF2 against r²SCAN+rVV10": {"on_each_member's_sign": {"agree": 2, "disagree": 0}, "on_each_pair's_order": {"agree": 1, "disagree": 0}, "mean_difference": 0.39, "mean_absolute_difference_as_percent_of_the_mean_size": 17.9, "mean_absolute_difference_in_changes_between_members_as_percent_of_their_mean_size": 17.4}, "RPBE against r²SCAN+rVV10": {"on_each_member's_sign": {"agree": 2, "disagree": 0}, "on_each_pair's_order": {"agree": 1, "disagree": 0}, "mean_difference": 0.865, "mean_absolute_difference_as_percent_of_the_mean_size": 39.7, "mean_absolute_difference_in_changes_between_members_as_percent_of_their_mean_size": 9.8}}}, {"quantity": "the reaction energy, in eV"}]}